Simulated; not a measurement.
{"formula": "ZrMo2", "space_group": "Fd-3m", "property": "relaxed structure and ground state", "method": {"name": "revPBE", "program": "dft", "in_general": "The crystal is relaxed with density functional theory in a plane-wave PAW code, using revPBE, a GGA functional, with spin. DFT starts from a learned potential's guess (PET-MAD or PET-OMat) where that lies near the starting structure, and from the starting structure too where the guess goes far. A few collinear magnetic orders are tried wherever a moment survives, and the relaxation keeps the starting symmetry unless such an order lowers it. All this is at 0 K, for perfectly ordered crystals, without zero-point energy, spin–orbit coupling, a Hubbard U or long-range dispersion forces."}, "structure": {"origin_choice": 2, "cell": {"a": 7.641}, "sites": [["Zr", "8a", 0.125, 0.125, 0.125], ["Mo", "16d", 0.5, 0.5, 0.5]], "relaxed_in": "revPBE", "starting_structure": "a measured one from the Crystallography Open Database", "before_relaxation": {"space_group": "Fd-3m", "origin_choice": 2, "cell": {"a": 7.587}, "sites": [["Zr", "8a", 0.125, 0.125, 0.125], ["Mo", "16d", 0.5, 0.5, 0.5]]}}, "values": {"volume_Å3_per_atom": 18.59, "density_g_per_cm3": 8.43, "formation_energy_eV_per_atom": -0.139, "band_gap_eV": 0.0, "magnetic_order": "none"}, "measured": ["Measured at an unlisted temperature: a = 7.587 Å (Rapp, Journal of the Less-Common Metals 21, 27, 1970; COD 1522745). The relaxed volume is 2.1% larger."], "notes_on_the_results": {"notes": ["Relaxed ZrMo₂: space group Fd-3m, 6 atoms in the primitive cell, 18.59 Å³ per atom, 8.43 g/cm³", "Neighbours: Zr has 12 Mo at 3.17 Å and 4 Zr at 3.31 Å. Mo has 6 Mo at 2.70 Å and 6 Zr at 3.17 Å [icosahedron].", "Formation energy: −0.139 eV per atom, from hcp Zr (space group P6_3/mmc) and bcc Mo (space group Im-3m).", "Magnetism: no moments. No lower state came from starting with parallel spins.", "Band gap (revPBE): none, so it is a metal. The density of states at the Fermi level, averaged over about 0.1 eV, is 0.55 per eV per atom."]}, "run_times": {"this_calculation": ["revPBE single point, 5 runs (6 atoms): from 2 s (7×7×7 k-mesh, light settings) to 5 s (7×7×7 k-mesh, spin-polarised, light settings) on 4 vCPUs, summing to 15 s.", "revPBE relaxation (6 atoms, 7×7×7 k-mesh, 5 steps): 9 s on 4 vCPUs (Intel Xeon).", "revPBE single point with band energies (6 atoms, 432 k-points, bands at 72 k-points): 6 s on 4 vCPUs (Intel Xeon).", "Together these used 2.0 vCPU-minutes."]}}